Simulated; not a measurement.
{"formula": "Ag2MgSnSe4", "space_group": "I-42m", "property": "Raman spectrum", "method": {"name": "harmonic modes at Γ, from force constants by displacements in r²SCAN+rVV10, and Born charges and Raman tensors by perturbation theory in r²SCAN, with Placzek's formula for a powder's areas at 532 nm and 300 K, off resonance", "program": "The DFT code, with our own scripts for the modes, their symmetries and their areas", "known_error": "In our tests on 40 insulators, half of 110 measured Raman lines were met within 1.4%, and nine in ten within 7%."}, "notes": ["Strongest means of largest area. Widths aren't calculated, and a narrow line may stand taller.", "Only a few kinds of bond are examined in naming a mode's motion, so it may also stretch others.", "Stability away from Γ wasn't calculated.", "The values leave out spin–orbit coupling.", "The remaining notes are on the crystal's structure and ground state.", "r²SCAN+rVV10 puts Cu's and Ag's filled d levels too high, so such a compound's gap is typically 0.6 to 1.1 eV too narrow, and can close."], "caution": "Some of these results are doubtful; see the notes after them.", "values": {"lines_allowed_by_symmetry": 14, "strongest_line_cm-1": null, "strongest_line_percent_of_area": null, "strongest_line_efficiency_1e-9_per_cm_per_sr": null, "total_efficiency_1e-9_per_cm_per_sr": null, "lines": [{"frequency_cm-1": 30, "symmetry": "E", "area_percent_of_strongest": null, "kinetic_energy_and_motion": "Ag 39%, Se 38%, Sn 16%"}, {"frequency_cm-1": 33, "symmetry": "B1", "area_percent_of_strongest": null, "kinetic_energy_and_motion": "Ag 76%, Se 24%"}, {"frequency_cm-1": 54, "symmetry": "E", "area_percent_of_strongest": null, "kinetic_energy_and_motion": "Ag 70%, Se 21%"}, {"frequency_cm-1": 78, "symmetry": "B2", "area_percent_of_strongest": null, "kinetic_energy_and_motion": "Se 50%, Sn 33%, Mg 15%"}, {"frequency_cm-1": 123, "symmetry": "B2", "area_percent_of_strongest": null, "kinetic_energy_and_motion": "Ag 66%, Se 26%"}, {"frequency_cm-1": 139, "symmetry": "E", "area_percent_of_strongest": null, "kinetic_energy_and_motion": "Se 52%, Ag 30%"}, {"frequency_cm-1": 147, "symmetry": "E", "area_percent_of_strongest": null, "kinetic_energy_and_motion": "Se 69%, Ag 29%"}, {"frequency_cm-1": 164, "symmetry": "A1", "area_percent_of_strongest": null, "kinetic_energy_and_motion": "Se 100%"}, {"frequency_cm-1": 183, "symmetry": "B1", "area_percent_of_strongest": null, "kinetic_energy_and_motion": "Se 76%, Ag 24%"}, {"frequency_cm-1": 189, "symmetry": "A1", "area_percent_of_strongest": null, "kinetic_energy_and_motion": "Se 100%; stretches Sn–Se"}, {"frequency_cm-1": 222, "symmetry": "E", "area_percent_of_strongest": null, "kinetic_energy_and_motion": "Se 57%, Sn 42%; stretches Sn–Se"}, {"frequency_cm-1": 228, "symmetry": "B2", "area_percent_of_strongest": null, "kinetic_energy_and_motion": "Se 57%, Sn 42%; stretches Sn–Se"}, {"frequency_cm-1": 261, "symmetry": "E", "area_percent_of_strongest": null, "kinetic_energy_and_motion": "Mg 83%, Se 17%; stretches Mg–Se"}, {"frequency_cm-1": 287, "symmetry": "B2", "area_percent_of_strongest": null, "kinetic_energy_and_motion": "Mg 77%, Se 19%; stretches Mg–Se"}], "optical_modes_by_where_symmetry_allows_them": {"Raman": "2A1 + 2B1", "Raman and infrared": "4B2 + 6E", "neither Raman nor infrared": "A2"}, "mean_electronic_permittivity": 7.6}, "structure": {"cell": {"a": 5.906, "c": 12.373}, "sites": [["Ag", "4d", 0, 0.5, 0.25], ["Mg", "2a", 0, 0, 0], ["Sn", "2b", 0, 0, 0.5], ["Se", "8i", 0.2475, 0.2475, 0.3788]], "relaxed_in": "r²SCAN+rVV10", "starting_structure": "a calculated one, made by putting other elements into a structure from the Materials Project or the Crystallography Open Database and relaxing it with the learned potential PET-OMat"}, "ground_state": {"method": "r²SCAN+rVV10", "program": "dft", "energy_above_hull_meV_per_atom": 32, "magnetic_order": "none"}, "notes_on_the_results": {"notes": ["In r²SCAN+rVV10 the least direct gap is only 0.44 eV, under our limit of 0.7 eV, below which a response of third order depends strongly on the gap, and may not be converged. So the lines' areas are unsettled, and nothing that rests on them counts as a value.", "Its lines under 50 cm⁻¹ aren't counted among the strongest, in the shares or in the efficiencies. They lie close to the laser's own line, and their areas go nearly as the inverse square of an unsure frequency. As calculated, and in percent of the strongest line above 50 cm⁻¹, those areas are 12 at 30 and 4 at 33 cm⁻¹.", "By the unsettled areas, the line of largest area above 50 cm⁻¹, at 189 cm⁻¹ and of symmetry A1, has an efficiency of 35000 × 10⁻⁹ per cm and steradian, and 71% of the area of all the transverse lines above 50 cm⁻¹. Together, they have 49119 × 10⁻⁹ per cm and steradian.", "In the vibration at 189 cm⁻¹, with the largest move of an atom taken as 0.1 Å, the first-order changes of length include +0.10 Å for Sn–Se (2.55 Å long), −0.03 Å for Mg–Se (2.59 Å long) and −0.04 Å for Ag–Se (2.63 Å long).", "With a least direct gap of only 0.44 eV in r²SCAN+rVV10, the Raman strengths are rough, and in our test a gap of 1.2 eV gave ZnO the wrong strongest line. They grow fast as a gap narrows, so any error in the gap shows in them, and a laser of 2.33 eV that is near the real gap, or above it, gives other strengths, by resonance.", "Polar modes are given at their transverse frequencies, with only the Raman area that is scattered within about 15 cm⁻¹ of those. Their longitudinal and oblique waves scatter at other frequencies, up to 296 cm⁻¹, and are left out of the lines, the total and the shares.", "The remaining notes are on the crystal's structure and ground state.", "Another structure of this formula, one from Alexandria in space group I-4, lies 13 meV per atom below the crystal."]}, "run_times": {"this_property": ["r²SCAN+rVV10 finite-difference Γ-point phonons with their ground state (8 atoms, 200 k-points): 81 s on 16 vCPUs (AMD EPYC).", "r²SCAN DFPT permittivity and Born charges with their ground state (8 atoms, 200 k-points, further k-points of its own for the field's response): 39 s on 16 vCPUs (AMD EPYC).", "r²SCAN DFPT Raman tensors and χ⁽²⁾ with their ground state (8 atoms, 4×4×4 k-mesh, 7×7×7 k-mesh for the density and further k-points of its own for the field's response): 12 min on 16 vCPUs (AMD EPYC).", "Together these used 3.7 vCPU-hours."]}}